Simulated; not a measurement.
{"material": "amorphous SiO₂/largely crystalline HfO₂ with an oxide layer of 50% Lu and 50% Sc", "family": "dipole layers between amorphous silica and largely crystalline hafnia", "design": {"dopant": "Sc", "codopant": "Lu", "share": 50}, "added_cations_1e14_per_cm2": {"Lu": 3.63, "Sc": 3.63}, "method": "Learned potentials made this structure. NEP89 quenched the two films, and PET-MAD relaxed them, and then, with every mass set to 25 u, melted the middle of the stack at 5000 K, held it at 3200 K for 4.5 ps, cooled it to 1400 K in 9 ps and then to 100 K, and relaxed it. r²SCAN at 500 eV (PAW, Γ point, dipole correction) then relaxed it for up to 12 steps, towards 0.12 eV/Å. Atoms tagged 0 stayed where the potentials put them, and those tagged 2 moved as one body. The undoped stacks' and crystalline oxides' values were calculated beforehand in the DFT code, with the same PAW files. A threshold shift is the vacuum step of a blank, which is the same stack with a layer of HfO₂, less this stack's.", "check_against_measurements": "This method missed its check: for six elements, differences between mean shifts were 0.32 V off, where 0.25 was allowed and predicting no change gives 0.44. That supports a large change's direction, and not its size. The other quantities are unchecked. No measured shift was compared for Lu. Measured with Sc alone, in other stacks: −0.05 V for a whole film of its oxide, with fixed charge taken out (Adachi et al., ECS Transactions 11(4), 157, 2007).", "limits": "There is no silicon channel, gate metal or fixed charge, and the layer was put at the interface by hand. The potentials have no explicit long-range electrostatics. PET-MAD's energies favour large dipoles more than r²SCAN's do, so it probably exaggerates differences between layers. The slab's free faces can set its gap. The melt's height is fixed by an assumed volume for each oxide, which the added thickness mostly repeats.", "note": "This is one small glass. Its step scatters from glass to glass by 0.6 to 1.2 V, depending on the layer, so only the mean of many is a prediction. A state's shares are as the DFT code divides it among the atoms, and another division would give other shares.", "zero_of_the_shifts": "The blank only adds HfO₂ to HfO₂, which should shift nothing, yet its vacuum step lies 0.26 ± 0.05 V from that of the stack with no layer, for an unknown cause. So the zero of these shifts is unsure by about that much, and those from the blank were mostly more negative than the measured ones. This layer's mean shift is negative from the blank and positive from the stack with no layer, so the calculation doesn't show which way it moves a threshold.", "threshold_shift_of_all_cells_V": {"mean": -0.151, "standard_error": 0.079, "cells": 128, "mean_from_the_stack_with_no_layer": 0.113}, "r2SCAN": {"vacuum_step_hafnia_less_silica_eV": -1.091, "slab_gap_eV": 4.064, "highest_filled_state_shares": {"Si": 0.01, "O": 0.91, "Hf": 0.0, "Sc": 0.02, "Lu": 0.05}, "lowest_empty_state_shares": {"Si": 0.0, "O": 0.4, "Hf": 0.6, "Sc": 0.0, "Lu": 0.0}, "threshold_shift_V": -0.704, "largest_force_left_eV_per_angstrom": 0.092, "dopants": {"Lu": {"effective_coordination_number": 4.43, "oxygen_bond_angstrom": 2.147, "share_of_its_oxygens_on_Si": 0.57, "share_of_its_oxygens_on_Hf": 0.36}, "Sc": {"effective_coordination_number": 5.01, "oxygen_bond_angstrom": 2.054, "share_of_its_oxygens_on_Si": 0.33, "share_of_its_oxygens_on_Hf": 0.56}}, "Si_O_Si_bridges": 41, "oxygens_on_one_Si": 14, "O_O_bonds": 0}, "structure_from_the_learned_potentials": {"cell_angstrom": [10.5, 10.5, 29.0], "elements": "Si O O Si O O Si O O O O O O O O O O O Si Si O Si O O O O Si Si O O Si O O Si Si O Si O Si Si O O O O Si Si O O O O O O O Si Si O O O Si Si Si O O Si O O O Si O O O Si O O O O Hf O O O O Hf O O O O Hf O O O O O O Hf O Hf O O Hf O O O O Hf Hf Hf Hf Hf O Hf Hf Hf Hf O Hf Hf Hf O Hf O O O O Hf O Hf O O O O O O O O O O Hf O O Hf O Hf O O O O Sc O O Sc Lu Sc O Lu Lu O O O Sc O O Lu O O", "tags": "00100110100011011001000010011011101100100111100001101101110010010111010111121121111211222212122221221222112121112122112211122111221212221122211211111111111111111111", "positions_angstrom": [[9.808, 4.388, 6.126], [6.827, 3.411, 7.92], [9.765, 7.075, 12.252], [0.954, 9.727, 6.574], [6.502, 7.398, 5.578], [4.894, 6.759, 10.004], [2.978, 4.513, 9.288], [2.878, 5.903, 8.482], [8.391, 7.466, 9.95], [0.759, 0.532, 5.588], [5.803, 4.938, 6.13], [9.678, 7.114, 7.582], [1.802, 5.743, 13.159], [5.563, 1.716, 9.916], [9.866, 4.404, 7.741], [3.309, 8.529, 9.188], [8.989, 7.097, 17.003], [4.779, 7.23, 7.415], [6.358, 0.833, 6.562], [10.142, 2.557, 11.694], [8.28, 4.0, 5.732], [10.03, 7.358, 6.018], [0.396, 3.266, 5.634], [7.738, 0.859, 7.46], [6.183, 4.152, 10.462], [0.888, 8.255, 5.892], [6.811, 3.658, 6.324], [0.113, 10.399, 10.932], [3.562, 2.403, 11.546], [4.859, 0.7, 7.278], [10.382, 4.247, 9.278], [3.159, 7.748, 11.707], [7.928, 5.018, 18.115], [3.263, 0.778, 7.712], [5.79, 3.222, 9.224], [3.197, 5.093, 10.856], [3.914, 7.117, 8.758], [10.159, 9.804, 7.596], [1.965, 1.966, 16.314], [6.037, 6.415, 6.773], [4.265, 3.652, 8.739], [0.468, 3.544, 12.686], [9.647, 3.153, 10.243], [1.502, 3.864, 9.29], [4.109, 6.407, 11.376], [0.844, 1.93, 6.438], [7.196, 6.24, 7.932], [6.655, 10.052, 5.581], [10.175, 5.834, 5.452], [0.712, 1.38, 11.28], [10.099, 5.604, 10.101], [2.39, 1.992, 7.002], [1.409, 9.469, 10.52], [4.068, 1.28, 10.554], [7.415, 8.677, 5.975], [10.263, 9.742, 12.38], [0.842, 8.367, 17.485], [3.105, 1.044, 9.27], [9.21, 0.554, 8.107], [8.287, 7.394, 8.35], [10.326, 7.782, 16.309], [6.299, 2.237, 5.717], [8.869, 8.301, 5.33], [2.969, 9.08, 10.668], [10.222, 1.77, 7.638], [6.36, 3.592, 13.119], [8.986, 1.837, 12.56], [6.441, 4.726, 11.973], [7.6, 8.695, 7.617], [9.427, 0.201, 9.76], [2.43, 9.941, 7.242], [9.011, 6.396, 11.05], [6.178, 0.001, 19.982], [4.127, 3.096, 18.757], [2.744, 5.561, 20.054], [6.238, 8.96, 23.658], [5.91, 4.188, 18.331], [7.537, 6.836, 14.702], [2.739, 8.963, 23.66], [6.456, 7.719, 19.218], [7.875, 10.307, 17.962], [6.153, 9.335, 18.06], [9.608, 7.829, 19.706], [4.484, 6.557, 21.656], [6.227, 4.244, 16.243], [8.138, 0.419, 14.712], [4.482, 2.56, 23.232], [9.736, 6.521, 23.617], [0.986, 9.282, 21.847], [2.736, 3.708, 23.67], [4.639, 0.268, 17.818], [6.234, 1.267, 23.603], [6.521, 2.416, 19.113], [2.736, 10.397, 22.126], [0.978, 1.312, 21.647], [6.238, 10.398, 22.13], [4.482, 1.307, 21.646], [0.583, 6.704, 15.312], [9.737, 10.402, 22.133], [9.738, 8.965, 23.665], [2.733, 0.391, 19.853], [4.487, 9.28, 21.841], [7.986, 1.311, 21.651], [4.488, 7.814, 23.236], [0.862, 1.392, 19.488], [8.075, 1.064, 19.4], [0.984, 2.56, 23.237], [0.876, 6.97, 19.559], [6.231, 3.708, 23.66], [7.925, 5.493, 16.038], [8.115, 6.598, 19.547], [10.084, 4.179, 18.15], [7.989, 7.814, 23.237], [1.016, 1.694, 15.05], [6.234, 5.148, 22.136], [2.735, 5.149, 22.142], [4.346, 6.892, 19.496], [2.518, 8.092, 19.582], [0.987, 7.816, 23.242], [9.734, 1.269, 23.607], [9.738, 5.226, 19.96], [3.567, 1.959, 16.067], [3.984, 10.246, 11.197], [9.736, 5.151, 22.143], [7.989, 6.56, 21.655], [2.614, 9.418, 17.835], [6.126, 9.256, 16.021], [1.193, 3.299, 19.294], [7.987, 4.034, 21.85], [7.99, 9.282, 21.844], [2.935, 9.577, 15.902], [2.736, 6.521, 23.613], [4.38, 5.552, 18.005], [2.732, 1.266, 23.598], [0.985, 4.035, 21.855], [6.239, 6.518, 23.607], [7.565, 8.881, 14.664], [0.982, 5.684, 18.021], [4.482, 4.031, 21.845], [7.984, 2.562, 23.237], [9.734, 3.711, 23.669], [4.626, 1.355, 19.518], [4.317, 8.29, 18.007], [0.982, 6.562, 21.659], [6.748, 9.482, 13.058], [9.49, 2.294, 18.6], [4.923, 3.244, 14.764], [1.598, 0.919, 17.586], [9.56, 4.38, 16.042], [2.646, 4.439, 18.371], [10.088, 0.476, 14.131], [4.534, 0.163, 15.676], [1.562, 3.519, 16.755], [7.005, 1.088, 13.076], [0.97, 4.583, 14.833], [5.365, 1.384, 14.33], [3.123, 3.838, 14.255], [9.826, 0.194, 20.056], [2.466, 3.882, 12.424], [6.157, 5.33, 20.012], [9.858, 8.894, 15.141], [0.87, 7.57, 13.309], [5.204, 5.804, 12.381], [7.846, 5.489, 11.741]]}, "structure_after_r2SCAN": {"cell_angstrom": [10.5, 10.5, 29.0], "elements": "Si O O Si O O Si O O O O O O O O O O O Si Si O Si O O O O Si Si O O Si O O Si Si O Si O Si Si O O O O Si Si O O O O O O O Si Si O O O Si Si Si O O Si O O O Si O O O Si O O O O Hf O O O O Hf O O O O Hf O O O O O O Hf O Hf O O Hf O O O O Hf Hf Hf Hf Hf O Hf Hf Hf Hf O Hf Hf Hf O Hf O O O O Hf O Hf O O O O O O O O O O Hf O O Hf O Hf O O O O Sc O O Sc Lu Sc O Lu Lu O O O Sc O O Lu O O", "tags": "00100110100011011001000010011011101100100111100001101101110010010111010111121121111211222212122221221222112121112122112211122111221212221122211211111111111111111111", "positions_angstrom": [[9.808, 4.388, 6.126], [6.827, 3.411, 7.92], [9.754, 7.154, 12.213], [0.954, 9.727, 6.574], [6.502, 7.398, 5.578], [4.91, 6.787, 9.988], [2.989, 4.52, 9.289], [2.878, 5.903, 8.482], [8.378, 7.463, 9.943], [0.759, 0.532, 5.588], [5.803, 4.938, 6.13], [9.678, 7.114, 7.582], [1.731, 5.811, 12.937], [5.579, 1.756, 9.964], [9.866, 4.404, 7.741], [3.3, 8.535, 9.179], [8.662, 6.851, 16.73], [4.779, 7.23, 7.415], [6.358, 0.833, 6.562], [9.99, 2.562, 11.616], [8.28, 4.0, 5.732], [10.03, 7.358, 6.018], [0.396, 3.266, 5.634], [7.738, 0.859, 7.46], [6.198, 4.248, 10.381], [0.888, 8.255, 5.892], [6.811, 3.658, 6.324], [0.112, 10.448, 10.904], [3.517, 2.486, 11.473], [4.859, 0.7, 7.278], [10.364, 4.261, 9.275], [3.213, 7.799, 11.699], [7.61, 4.747, 17.614], [3.263, 0.778, 7.712], [5.794, 3.25, 9.216], [3.25, 5.123, 10.831], [3.914, 7.117, 8.758], [10.159, 9.804, 7.596], [1.738, 1.799, 15.815], [6.037, 6.415, 6.773], [4.265, 3.652, 8.739], [0.226, 3.658, 12.552], [9.549, 3.155, 10.146], [1.498, 3.881, 9.36], [4.142, 6.436, 11.368], [0.844, 1.93, 6.438], [7.196, 6.24, 7.932], [6.655, 10.052, 5.581], [10.175, 5.834, 5.452], [0.653, 1.456, 11.226], [10.113, 5.62, 10.098], [2.39, 1.992, 7.002], [1.443, 9.526, 10.558], [4.05, 1.331, 10.546], [7.415, 8.677, 5.975], [10.212, 9.762, 12.31], [0.483, 8.228, 17.17], [3.108, 1.06, 9.26], [9.21, 0.554, 8.107], [8.287, 7.394, 8.35], [9.921, 7.676, 16.032], [6.299, 2.237, 5.717], [8.869, 8.301, 5.33], [3.0, 9.116, 10.654], [10.222, 1.77, 7.638], [6.316, 3.547, 12.969], [8.833, 1.775, 12.396], [6.455, 4.751, 11.914], [7.6, 8.695, 7.617], [9.415, 0.205, 9.742], [2.43, 9.941, 7.242], [9.021, 6.413, 11.043], [5.858, -0.236, 19.4], [3.803, 2.878, 18.288], [2.429, 5.367, 19.503], [5.922, 8.765, 23.089], [5.592, 3.95, 17.832], [7.264, 6.734, 14.405], [2.424, 8.768, 23.091], [6.145, 7.51, 18.648], [7.548, 10.048, 17.371], [5.797, 9.121, 17.499], [9.335, 7.642, 19.281], [4.169, 6.362, 21.087], [5.918, 4.0, 15.783], [7.699, 0.346, 14.409], [4.167, 2.365, 22.663], [9.42, 6.326, 23.048], [0.671, 9.087, 21.278], [2.42, 3.513, 23.1], [4.249, 0.014, 17.269], [5.918, 1.072, 23.034], [6.193, 2.152, 18.54], [2.421, 10.202, 21.558], [0.663, 1.117, 21.078], [5.923, 10.203, 21.561], [4.166, 1.112, 21.077], [0.273, 6.73, 15.002], [9.422, 10.207, 21.564], [9.422, 8.77, 23.096], [2.41, 0.155, 19.298], [4.172, 9.085, 21.272], [7.671, 1.116, 21.082], [4.172, 7.619, 22.668], [0.542, 1.178, 18.929], [7.767, 0.816, 18.799], [0.668, 2.365, 22.668], [0.602, 6.791, 19.014], [5.915, 3.513, 23.091], [7.593, 5.241, 15.571], [7.855, 6.449, 18.945], [9.77, 3.967, 17.655], [7.673, 7.619, 22.668], [0.88, 1.514, 14.51], [5.919, 4.953, 21.567], [2.419, 4.954, 21.573], [4.071, 6.66, 18.927], [2.274, 7.889, 19.06], [0.671, 7.621, 22.673], [9.419, 1.074, 23.038], [9.433, 5.04, 19.401], [3.344, 1.78, 15.61], [3.999, 10.297, 11.179], [9.421, 4.956, 21.574], [7.674, 6.365, 21.086], [2.344, 9.205, 17.332], [5.702, 9.09, 15.455], [0.853, 3.082, 18.792], [7.671, 3.839, 21.281], [7.675, 9.088, 21.275], [2.535, 9.326, 15.335], [2.421, 6.326, 23.044], [4.06, 5.313, 17.453], [2.417, 1.071, 23.029], [0.67, 3.84, 21.286], [5.924, 6.323, 23.038], [7.276, 8.777, 14.257], [0.696, 5.473, 17.467], [4.166, 3.836, 21.276], [7.669, 2.367, 22.668], [9.418, 3.516, 23.1], [4.306, 1.122, 18.966], [4.006, 8.025, 17.402], [0.667, 6.368, 21.09], [6.689, 9.34, 12.541], [9.176, 2.055, 17.99], [4.654, 3.048, 14.337], [1.324, 0.728, 17.041], [9.289, 4.236, 15.559], [2.343, 4.217, 17.872], [9.733, 0.37, 14.037], [4.162, -0.052, 15.074], [1.273, 3.309, 16.285], [6.788, 0.964, 12.647], [0.748, 4.652, 14.56], [5.014, 1.186, 13.748], [2.882, 3.826, 14.009], [9.502, -0.011, 19.488], [2.239, 3.913, 12.206], [5.817, 5.138, 19.456], [9.389, 8.855, 15.006], [0.943, 7.677, 13.171], [5.254, 5.848, 12.351], [7.9, 5.453, 11.741]]}, "run_times": ["melt and quench of 2 cells with the learned potential PET-MAD, 64 runs (164 atoms): 2,068 to 5,318 s each on 4 vCPUs (AMD EPYC, Intel Xeon).", "r²SCAN relaxation, 128 runs (164 atoms): 130 to 958 s each on 16 vCPUs (AMD EPYC, Intel Xeon).", "HSE06 single point, 4 runs (164 atoms): 495 to 709 s each on 16 vCPUs (AMD EPYC)."]}